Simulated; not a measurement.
{"formula": "Sr6Nb2O11", "space_group": "P1", "property": "relaxed structure and formation energy", "method": {"name": "r²SCAN", "program": "dft", "known_error": "On oxides and halides in our tests, it missed measured formation enthalpies by 0.07 eV per atom and volumes by 1% on average. Its competing phases and elements may have used any of our builds. Put on one zero, their energies agreed within 0.13 meV per atom in nine of ten, but about one magnetic run in fifty ended in another state."}, "notes": ["DFT took every step of the relaxation. No distortion of lower symmetry was looked for, except any that an order of spins or orbitals brings, so the crystal may be unstable against one.", "The hull is built from a list of measured and predicted phases of these elements, in the same method. Most of those were relaxed by a learned potential and then loosely by DFT, which in a few left the potential's cell as it was.", "In our tests the cohesive energies of 22 transition metals missed by 0.4 eV per atom on average, and a compound carries its elements' errors in proportion.", "A label such as Sr1 counts that element's sites, in the structure's order.", "The formation energy is relative to fcc Sr (ferromagnetic in r²SCAN, unlike the real metal; the moments lower that metal by about 8 meV per Sr atom), bcc Nb and O₂ molecules.", "In a wide-gap oxide of Ti, V, Nb, Ta, Mo or W, the gap in r²SCAN is typically 0 to 15% below the measured edge of absorption, by our tests."], "caution": "Some of these results are doubtful; see the notes after them.", "values": {"formation_energy_eV_per_atom": -3.146, "energy_above_hull_meV_per_atom": 0, "cohesive_energy_eV_per_atom": 6.03, "band_gap_eV": 4.04, "gap_is_direct": false, "least_direct_gap_eV": 4.1, "density_g_per_cm3": 5.03, "volume_Å3_per_atom": 15.41, "magnetic_order": "none", "dimensions_of_bonding": 3, "is_polar": true, "nearest_neighbours_Å": {"Nb–O": 1.87, "Sr–O": 2.4}, "neighbours": {"Sr1, Sr6, Sr8 and Sr11": "6 O at 2.40 to 2.64 Å", "Sr2, Sr5, Sr7 and Sr12": "7 O at 2.47 to 2.77 Å", "Sr3, Sr4, Sr9 and Sr10": "7 O at 2.54 to 2.89 Å [more O from 3.36 Å]", "Nb1 and Nb3": "5 O at 1.87 to 1.99 Å [NbO₅ trigonal bipyramid]", "Nb2 and Nb4": "6 O at 1.98 to 2.04 Å [NbO₆ octahedron]", "O1, O2, O3, O10, O11, O12, O21 and O22": "1 Nb at 1.87 to 1.99 Å and 3 Sr at 2.44 to 2.70 Å", "O4, O5, O6, O7, O8, O9, O13, O14, O15, O16, O17, O18, O19 and O20": "1 Nb at 1.98 to 2.04 Å and 4 Sr at 2.40 to 2.89 Å"}, "shortest_distances_of_other_pairs_Å": {"Sr–Nb": 3.24, "Sr–Sr": 3.34}, "lowest_mixture_of_other_formulas": [{"formula": "Sr4Nb2O9", "space_group": "P6_3/m", "share_of_atoms": 0.789, "formation_energy_eV_per_atom": -3.182, "structure_is_from": "the Materials Project"}, {"formula": "SrO", "space_group": "Fm-3m", "share_of_atoms": 0.21, "formation_energy_eV_per_atom": -2.976, "structure_is_from": "the Materials Project"}], "energy_above_that_mixture_meV_per_atom": -7}, "structure": {"cell": {"a": 5.973, "b": 5.945, "c": 19.327, "alpha": 97.98, "beta": 91.18, "gamma": 119.96}, "sites": [["Sr", "1a", 0, 0, 0], ["Sr", "1a", 0.0402, 0.9169, 0.8109], ["Sr", "1a", 0.0901, 0.1156, 0.1833], ["Sr", "1a", 0.2728, 0.4516, 0.599], ["Sr", "1a", 0.3151, 0.6245, 0.9699], ["Sr", "1a", 0.3553, 0.5862, 0.7816], ["Sr", "1a", 0.4587, 0.8468, 0.311], ["Sr", "1a", 0.6009, 1.0775, 0.4998], ["Sr", "1a", 0.6357, 0.1645, 0.6831], ["Sr", "1a", 0.7227, 0.3863, 0.0987], ["Sr", "1a", 0.8093, 0.5013, 0.2816], ["Sr", "1a", 0.9071, 0.7331, 0.4705], ["Nb", "1a", 0.2636, 0.2915, 0.3907], ["Nb", "1a", 0.4068, 0.7485, 0.1404], ["Nb", "1a", 0.6747, 0.3492, 0.8907], ["Nb", "1a", 0.9593, 0.8155, 0.6406], ["O", "1a", 0.0843, 0.2491, 0.4709], ["O", "1a", 0.1079, 0.9038, 0.3648], ["O", "1a", 0.123, 0.3369, 0.3099], ["O", "1a", 0.2085, 0.1609, 0.7025], ["O", "1a", 0.2441, 0.8657, 0.5776], ["O", "1a", 0.0618, 0.6179, 0.698], ["O", "1a", 0.1587, 0.3927, 0.0873], ["O", "1a", 0.1308, 0.7206, 0.2017], ["O", "1a", 0.2947, 0.9233, 0.0756], ["O", "1a", 0.3184, 0.2197, 0.9191], ["O", "1a", 0.4964, 0.6784, 0.4183], ["O", "1a", 0.5422, 1.0891, 0.81], ["O", "1a", 0.5953, 0.2913, 0.3895], ["O", "1a", 0.6749, 0.772, 0.0761], ["O", "1a", 0.5281, 0.5804, 0.2044], ["O", "1a", 0.6754, 0.6815, 0.8899], ["O", "1a", 0.6558, 0.0994, 0.1977], ["O", "1a", 0.7071, 0.4818, 0.5757], ["O", "1a", 0.8453, 1.0058, 0.586], ["O", "1a", 0.685, 0.7641, 0.7037], ["O", "1a", 0.8034, 0.2884, 0.9711], ["O", "1a", 1.033, 0.5518, 0.863]], "relaxed_in": "r²SCAN", "before_relaxation": {"source": "a calculated one from the Materials Project", "space_group": "P1", "cell": {"a": 5.997, "b": 6.019, "c": 19.837, "alpha": 97.35, "beta": 90.4, "gamma": 119.66}, "sites": [["Sr", "1a", 0, 0, 0], ["Sr", "1a", 0.0067, 0.8834, 0.8023], ["Sr", "1a", 0.0594, 0.0532, 0.1789], ["Sr", "1a", 0.2454, 0.3794, 0.5778], ["Sr", "1a", 0.2964, 0.627, 0.9524], ["Sr", "1a", 0.3193, 0.5085, 0.7607], ["Sr", "1a", 0.4474, 0.7826, 0.3074], ["Sr", "1a", 0.5449, 0.9876, 0.4938], ["Sr", "1a", 0.568, 0.0891, 0.6734], ["Sr", "1a", 0.7424, 0.3979, 0.0804], ["Sr", "1a", 0.7967, 0.4464, 0.2603], ["Sr", "1a", 0.8393, 0.6347, 0.4545], ["Nb", "1a", 0.2019, 0.2056, 0.3802], ["Nb", "1a", 0.4015, 0.7251, 0.1289], ["Nb", "1a", 0.6476, 0.2509, 0.8769], ["Nb", "1a", 0.9149, 0.7214, 0.6284], ["O", "1a", 0.0108, 0.1486, 0.4598], ["O", "1a", 0.0158, 0.8231, 0.3495], ["O", "1a", 0.0995, 0.2879, 0.2984], ["O", "1a", 0.1221, 0.0796, 0.6843], ["O", "1a", 0.151, 0.7936, 0.5517], ["O", "1a", 0.1553, 0.6193, 0.6702], ["O", "1a", 0.1639, 0.3484, 0.0941], ["O", "1a", 0.1791, 0.7218, 0.2056], ["O", "1a", 0.188, 0.815, 0.0694], ["O", "1a", 0.3112, 0.0307, 0.9174], ["O", "1a", 0.4212, 0.589, 0.4139], ["O", "1a", 0.4762, 0.9921, 0.7955], ["O", "1a", 0.5268, 0.1962, 0.3812], ["O", "1a", 0.6125, 0.7209, 0.0483], ["O", "1a", 0.6143, 0.6387, 0.1925], ["O", "1a", 0.6344, 0.5626, 0.8729], ["O", "1a", 0.6569, 0.1007, 0.1642], ["O", "1a", 0.6647, 0.3633, 0.5739], ["O", "1a", 0.6937, 0.8335, 0.5815], ["O", "1a", 0.7006, 0.5871, 0.7074], ["O", "1a", 0.8267, 0.2731, 0.963], ["O", "1a", 0.983, 0.3313, 0.8389]]}}, "notes_on_the_results": {"notes": ["The crystal's relaxation moved far from the starting structure.", "Through its 6 to 7 O, each Sr shares faces with 1 to 2 Sr and 0 to 1 Nb, edges with 3 to 5 Sr and 0 to 3 Nb, and corners with 4 to 9 Sr and 0 to 6 Nb. Through their 5 O, Nb1 and Nb3 each share edges with 4 Sr, and corners with 8 Sr. Through their 6 O, Nb2 and Nb4 each share faces with 2 Sr, edges with 6 Sr, and corners with 6 Sr.", "No moments survive from a start with parallel spins.", "The band gap is indirect, from the zone-boundary point k = (0.5, 0, −0.5) to Γ. The least direct gap lies at Γ. Here k is in the reciprocal axes of the conventional cell."]}, "run_times": {"relaxation_and_ground_state": ["The learned potential PET-MAD, first guess at the structure, which DFT may not use (38 atoms): 27 s on 4 vCPUs (AMD EPYC).", "r²SCAN single point, 3 runs (38 atoms): from 26 s (16 k-points, spin-polarised) to 2.5 min (84 k-points) on 16 vCPUs, summing to 3.4 min.", "r²SCAN single point (38 atoms, 84 k-points): 3.6 min on 4 vCPUs (Intel Xeon 6975P-C).", "r²SCAN relaxation, 3 runs (38 atoms, 16 k-points): from 4 s (6 steps) to 5 s (9 steps) on one H100 GPU, summing to 13 s.", "r²SCAN single point with band energies (38 atoms, 16 k-points, bands at 74 k-points): 4 s on one H100 GPU.", "r²SCAN single point with band energies (38 atoms, 16 k-points, bands at 14 k-points): 13 s on 16 vCPUs (AMD EPYC).", "Together these used 74 vCPU-minutes and 17 s of an H100."]}}